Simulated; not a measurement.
{"formula": "ZrPdP", "space_group": "P-62m", "property": "relaxed structure and formation energy", "method": {"name": "r²SCAN", "program": "dft", "known_error": "On compounds other than oxides and halides in our tests, it missed measured formation enthalpies by 0.06 eV per atom and volumes by 1.6% on average. Its competing phases and elements may have used any of our builds. Put on one zero, their energies agreed within 0.13 meV per atom in nine of ten, but about one magnetic run in fifty ended in another state."}, "notes": ["A learned potential took the relaxation's first steps, and DFT finished it. No distortion of lower symmetry was looked for, except any that an order of spins or orbitals brings, so the crystal may be unstable against one.", "The hull is built from a list of measured and predicted phases of these elements, in the same method. Most of those were relaxed by a learned potential and then loosely by DFT, which in a few left the potential's cell as it was.", "In our tests the cohesive energies of 22 transition metals missed by 0.4 eV per atom on average, and a compound carries its elements' errors in proportion.", "The states at the Fermi level are averaged over about 0.1 eV.", "A label such as P1 counts that element's sites, in the structure's order."], "structure": {"cell": {"a": 6.533, "c": 3.905}, "sites": [["Zr", "3f", 0.4015, 0, 0], ["Pd", "3g", 0.7348, 0, 0.5], ["P", "1a", 0, 0, 0], ["P", "2d", "1/3", "2/3", 0.5]], "relaxed_in": "r²SCAN", "before_relaxation": {"source": "a calculated one from the Alexandria database", "space_group": "P-62m", "cell": {"a": 6.567, "c": 3.912}, "sites": [["Zr", "3f", 0.403, 0, 0], ["Pd", "3g", 0.7368, 0, 0.5], ["P", "1a", 0, 0, 0], ["P", "2d", "1/3", "2/3", 0.5]]}}, "values": {"formation_energy_eV_per_atom": -1.138, "energy_above_hull_meV_per_atom": 50, "cohesive_energy_eV_per_atom": 5.53, "band_gap_eV": 0.0, "states_at_fermi_level_per_eV_per_atom": 0.68, "unenhanced_sommerfeld_coefficient_mJ_per_K2_per_mol_of_atoms": 1.59, "density_g_per_cm3": 7.89, "volume_Å3_per_atom": 16.04, "magnetic_order": "none", "dimensions_of_bonding": 3, "is_polar": false, "nearest_neighbours_Å": {"Pd–P": 2.43, "Zr–P": 2.62}, "neighbours": {"Zr": "5 P (1 at 2.62 and 4 at 2.79 Å), 6 Pd (2 at 2.92 and 4 at 3.02 Å) and 4 Zr at 3.45 Å", "Pd": "4 P (2 at 2.43 and 2 at 2.61 Å), 6 Zr (2 at 2.92 and 4 at 3.02 Å) and 2 Pd at 3.00 Å [PdP₄ tetrahedron, angles 97 to 115°]", "P1": "6 Pd at 2.61 Å and 3 Zr at 2.62 Å [PPd₆Zr₃ tricapped trigonal prism]", "P2": "3 Pd at 2.43 Å and 6 Zr at 2.79 Å [PPd₃Zr₆ tricapped trigonal prism]"}, "lowest_mixture_of_other_formulas": [{"formula": "Zr3Pd4P3", "space_group": "Pnma", "share_of_atoms": 0.833, "formation_energy_eV_per_atom": -1.114, "structure_is_from": "the Materials Project"}, {"formula": "ZrP", "space_group": "P6_3/mmc", "share_of_atoms": 0.167, "formation_energy_eV_per_atom": -1.557, "structure_is_from": "the Materials Project"}], "energy_above_that_mixture_meV_per_atom": 50}, "notes_on_the_results": {"notes": ["Through its 5 P, Zr shares edges with 6 Zr and 6 Pd, and corners with 10 Zr (Zr–P–Zr 120 to 138°) and 6 Pd. Through its 4 P, Pd shares edges with 6 Zr and 2 Pd, and corners with 6 Zr and 10 Pd (Pd–P–Pd 97 to 141°).", "The formation energy is relative to ω-Zr (lower in r²SCAN than its usual form), fcc Pd (ferromagnetic in r²SCAN, unlike the real metal; the moments lower that metal by about 10 meV per Pd atom) and black P (measured enthalpies usually start from red P or else from white P, which lies higher).", "Another structure of this formula, one built by analogy with a form of ZrPdSb, in space group Pnma, lies 23 meV per atom below the crystal. That structure has a formation energy of −1.161 eV per atom and 15.9 Å³ per atom, and is listed with 12 atoms in its primitive cell. On its own mesh of k-points, that structure's gap is zero in r²SCAN.", "No lower state came from starting with parallel or opposed spins."]}, "run_times": {"relaxation_and_ground_state": ["The learned potential PET-MAD, first guess at the structure, which DFT may not use (9 atoms): 13 s on 4 vCPUs (Intel Xeon).", "r²SCAN single point, 8 runs (9 atoms): from 11 s (324 k-points, light settings) to 46 s (324 k-points, spin-polarised, light settings) on 4 vCPUs (Intel Xeon), summing to 3.2 min.", "r²SCAN single point, 4 runs (18 atoms, spin-polarised, light settings): from 18 s (162 k-points) to 26 s (180 k-points) on 16 vCPUs, summing to 87 s.", "r²SCAN relaxation (9 atoms, 360 k-points, 6 steps): 28 s on 4 vCPUs (Intel Xeon).", "r²SCAN single point with band energies (9 atoms, 360 k-points, bands at 144 k-points): 30 s on 4 vCPUs (Intel Xeon).", "Together these used 41 vCPU-minutes."]}}